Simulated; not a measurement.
{"formula": "EuMnBi2", "space_group": "I4/mmm", "property": "Bader charges", "method": {"name": "r²SCAN+rVV10, with Bader's analysis of the density", "program": "our DFT code", "known_error": "In our tests on over 100 crystals, our DFT code's and VASP's mean charges of an element differed by 0.01 e in the median, and by about 0.3 e at most, in perchlorates, where our DFT code's match a calculation with all the electrons."}, "notes": ["Sites are numbered by element in the order of the structure's list, and are given only where an element's atoms differ by 0.05 e or more.", "A Bader charge is not an oxidation state: in a salt it's usually smaller, and in an alloy it also counts how the atoms share the space.", "Our own script averages the atoms' charges, and gives any maximum of the density on a bond between two like atoms of a non-metal or metalloid to those atoms.", "Electrons between the atoms, as in an electride, count as an atom's unless the density has a maximum there.", "The values leave out spin–orbit coupling.", "The remaining notes are on the crystal's structure and ground state.", "r²SCAN can make the volume of a compound of divalent Eu 5% too small.", "r²SCAN+rVV10 can give a metal moments that are too large, or that the real one lacks, and can choose the wrong order."], "caution": "The crystal's structure or ground state is in some doubt; see the notes after the results.", "values": {"mean_charges_e": {"Eu": 1.3, "Mn": 0.53, "Bi": -0.91}, "charges_of_unlike_sites_e": {"Bi1": -0.59, "Bi2": -1.24}, "mean_basin_volumes_Å3": {"Eu": 21.9, "Mn": 17.2, "Bi": 37.0}}, "structure": {"cell": {"a": 4.522, "c": 22.105}, "sites": [["Eu", "4e", 0, 0, 0.1152], ["Mn", "4d", 0, 0.5, 0.25], ["Bi", "4c", 0, 0.5, 0], ["Bi", "4e", 0, 0, 0.3285]], "relaxed_in": "r²SCAN+rVV10", "starting_structure": "a calculated one from the Materials Project"}, "ground_state": {"method": "r²SCAN+rVV10", "program": "our DFT code", "energy_above_hull_meV_per_atom": 5, "magnetic_order": "antiferromagnetic", "kind_of_order_is_decided_in_this_method": false}, "notes_on_the_results": {"notes": ["The remaining notes are on the crystal's structure and ground state.", "The crystal lies 5 meV per atom above another structure of this formula, one built by analogy in space group P4/nmm.", "The magnetic order is undecided, since the lowest states are too close to rank with confidence.", "In its magnetic order, a distortion strains the crystal by up to 0.6% and shifts atoms by up to 0.02 Å, which is averaged out in the structure that is given.", "r²SCAN puts europium's filled 4f states too high, which often closes a gap. In that functional the crystal's electrons nearly fill whole bands, so the real one may well be a semiconductor.", "Spin–orbit coupling takes the ground state's density of states at the Fermi level from 0.21 to 0.15 per eV per atom."]}, "run_times": {"this_property": ["Our DFT code, r²SCAN+rVV10 single point with Bader charges (8 atoms, 432 k-points, spin-polarised): 79 s on 16 vCPUs (AMD EPYC)."]}}